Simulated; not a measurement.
{"formula": "LaV3O9", "space_group": "C222_1", "property": "refractive index and optical absorption", "method": {"name": "r²SCAN by independent particles, moved to HSE06's gap, without excitons, local fields, phonons or spin–orbit coupling", "program": "dft", "known_error": "In our tests on 54 crystals with direct gaps over 1.2 eV, it missed the refractive index measured below the gap by 3% on average, while Abbe numbers were about a quarter too high, and absorption near the edge was often only half the measured."}, "notes": ["r²SCAN misplaces the f levels of La, so the transitions from or to them are unreliable.", "The onsets share the error of HSE06's gap. In our tests on 35 oxides of early transition metals to which it gave over 4 eV, HSE06's gap was always wider than the measured one, mostly an edge of absorption, by 1.0 eV on average.", "The remaining notes are on the crystal's structure and ground state.", "In our tests on thirteen oxides of pentavalent V, the gap in r²SCAN was from 13% narrower than the measured one to 30% wider, and more often wider."], "caution": "The crystal's structure or ground state is in some doubt; see the notes after the results.", "values": {"refractive_index_at_long_wavelengths": 1.98, "electronic_permittivity": 3.91, "refractive_index_at_589_nm": 2.04, "refractive_index_at_589_nm_by_polarisation": {"along a": 2.09, "along b": 2.07, "along c": 1.97}, "birefringence_at_long_wavelengths": 0.114, "birefringence_at_589_nm": 0.123, "abbe_number": 21, "onset_of_direct_absorption_at_1_per_μm_eV": 4.32, "onset_above_band_gap_eV": 0.18, "onset_of_direct_absorption_at_10_per_μm_eV": 4.75, "direct_absorption_at_589_nm_per_μm": 0, "efficiency_of_an_ideal_solar_cell_0.5_μm_thick_by_direct_absorption_percent": 0.0}, "structure": {"cell": {"a": 9.054, "b": 11.967, "c": 7.758}, "sites": [["La", "4a", 0.1125, 0, 0], ["V", "4a", 0.7482, 0, 0], ["V", "8c", 0.02, 0.3226, 0.4645], ["O", "4b", 0, 0.3672, 0.25], ["O", "8c", 0.0053, 0.186, 0.4776], ["O", "8c", 0.1349, 0.3883, 0.9361], ["O", "8c", 0.1414, 0.0221, 0.6696], ["O", "8c", 0.1799, 0.3704, 0.537]], "relaxed_in": "r²SCAN", "starting_structure": "a calculated one from the Alexandria database"}, "ground_state": {"method": "r²SCAN", "program": "dft", "energy_above_hull_meV_per_atom": 33, "magnetic_order": "none"}, "notes_on_the_results": {"notes": ["Every transition is moved up by 1.21 eV, which makes the least direct gap 4.27 eV, as in HSE06. The band gap in HSE06 is 4.14 eV, and without phonons nothing is absorbed between the two.", "The transition across r²SCAN's least direct gap, at Γ, is weak: its Kane energy 2|p|²/m is 0.03 eV, as a mean over polarisations (0.07 along a, 0.02 along b and 0.00 along c). Several states lie at each end, and the Kane energy is summed over those at one end. The first transition at that point whose mean Kane energy is 1 eV or more lies 1.02 eV higher.", "The polarisations' onsets lie close together: their spread, from where one reaches 1 per μm to where all do, is 0.06 eV.", "Up to 11 eV, the mean ε₂, smoothed, has peaks of 5.1 at 5.3 eV, 5.2 at 6.3 eV and 5.1 at 8.6 eV.", "The remaining notes are on the crystal's structure and ground state.", "Another structure of this formula, one from the Materials Project in space group P2_1/m, lies 19 meV per atom below the crystal."]}, "run_times": {"this_property": ["HSE06 single point with band energies (26 atoms, 3×3×3 k-mesh, bands at 8 k-points): 76 s on 16 vCPUs (AMD EPYC).", "r²SCAN single point with independent-particle optics, 2 runs (26 atoms, 36 k-points): 64 s (1 k-point for the optics, 97 empty bands) and 12 min (140 empty bands) on 4 vCPUs (AMD EPYC).", "Together these used 74 vCPU-minutes."]}}